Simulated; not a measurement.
{"formula": "YRhF6", "space_group": "R-3", "property": "dielectric response", "method": {"name": "r²SCAN perturbation theory, at 0 K", "program": "dft", "known_error": "In our tests against measurements, in r²SCAN, electronic permittivities under 5, in transition metals' compounds, were typically 10% off (4 crystals), and static ones under 20 were 4% off (85, mostly measured at room temperature)."}, "notes": ["The indices and the reflectance, at normal incidence, hold well below the gap and above the vibrations, and the polarisability is by Clausius and Mossotti's relation. A single permittivity is a mean over directions, and the single index and the reflectance follow from the mean electronic permittivity. The principal indices are listed lowest first, and the birefringence is their spread.", "Tensors have x along a and y in the plane of a and b, and a Born tensor is that of the atom at its site's listed position, with a row for each direction of the field.", "The listed frequencies are harmonic, at Γ and transverse, with each degenerate set given once. Stability away from Γ wasn't calculated.", "The remaining notes are on the crystal's structure and ground state.", "In our tests on compounds of Rh, Ir, Pd, Pt or Au with oxygen or a halogen, the gap in r²SCAN was typically 30 to 50% narrower than HSE06's, which may itself be too wide."], "values": {"static_permittivity": 5.73, "electronic_permittivity": 2.56, "ionic_permittivity": 3.16, "refractive_index": 1.6, "principal_refractive_indices": [1.588, 1.588, 1.628], "birefringence": 0.04, "reflectance_below_the_gap": 0.053, "electronic_polarisability_Å3_per_formula_unit": 9.59, "static_permittivity_tensor": [[5.53, 0, 0], [0, 5.53, 0], [0, 0, 6.12]], "electronic_permittivity_tensor": [[2.52, 0, 0], [0, 2.52, 0], [0, 0, 2.65]], "born_charges_e": [{"site": "Y", "mean": 4.11, "tensor": [[3.97, -0.58, 0], [0.58, 3.97, 0], [0, 0, 4.38]]}, {"site": "Rh", "mean": 2.85, "tensor": [[2.76, 0.24, 0], [-0.24, 2.76, 0], [0, 0, 3.04]]}, {"site": "F", "mean": -1.16, "tensor": [[-1.3, -0.44, 0.74], [-0.55, -0.94, 0.56], [0.77, 0.49, -1.24]]}], "infrared_active_frequencies_cm-1": [167, 169, 205, 243, 328, 332, 503, 504], "permittivity_that_each_adds": [0.89, 0.48, 0.08, 0.07, 0.17, 0.3, 0.73, 0.44], "other_optical_frequencies_cm-1": [119, 210, 229, 255, 541, 608], "highest_polar_longitudinal_frequency_cm-1": 631}, "structure": {"cell": {"a": 5.273, "c": 14.603}, "sites": [["Y", "3a", 0, 0, 0], ["Rh", "3b", 0, 0, 0.5], ["F", "18f", 0.0213, 0.374, 0.2464]], "relaxed_in": "r²SCAN", "starting_structure": "a calculated one from the Alexandria database"}, "ground_state": {"method": "r²SCAN", "program": "dft", "energy_above_hull_meV_per_atom": 67, "magnetic_order": "none"}, "notes_on_the_results": {"notes": ["Of the 3.16 that the ions add to the mean permittivity, 0.89 comes from the vibration at 167 cm⁻¹ (kinetic energy 47% F and 44% Y), 0.73 from that at 503 cm⁻¹ (74% F and 25% Rh) and 0.48 from that at 169 cm⁻¹ (52% F and 42% Y). The polar vibrations' mean frequency, weighted by what each adds and taken over inverse squares, is 228 cm⁻¹.", "The lowest optical vibration's kinetic energy is 100% F, and the highest one's 100% F.", "The structure's symmetry forbids piezoelectricity."]}, "run_times": {"this_property": ["r²SCAN DFPT Γ-point phonons, permittivity and Born charges with their ground state (8 atoms, 5×5×5 k-mesh, further k-points of its own for the field's response): 32 s on 16 vCPUs (Intel Xeon)."]}}